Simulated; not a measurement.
{"material": "amorphous Zn₇₆Sn₁₈Ga₆ oxide", "nominal_atomic_percent": {"Ga": 2.71, "O": 54.75, "Sn": 8.14, "Zn": 34.39}, "how_its_cells_were_made": "The learned potential PET-MAD-S 1.6 cooled 6 melts of about 100 atoms (starting temperature 2400 to 3500 K) at 53 to 78 K/ps, with its pressure corrected to DFT's, to 45% of their starting temperature, and then to 300 K in a few ps. VASP, in r²SCAN+rVV10 without spin, then relaxed each glass's atoms and volume at 0 K. Springs kept the hot anions from pairing. So fast a quench leaves more disorder than a real glass has, and the composition may really crystallise or unmix.", "cell": "Number 4 of 6. One cell's values scatter about the glass's.", "atoms_in_the_cell": {"Ga": 2, "O": 56, "Sn": 9, "Zn": 35}, "structure": {"method": "A learned potential's quench, last relaxed in r²SCAN+rVV10 by our DFT code.", "cubic_cell_side_angstrom": 10.734, "positions_angstrom": {"Ga": [[4.15, 5.06, 4.2], [8.8, 7.65, 8.19]], "O": [[10.16, 8.98, 7.71], [7.26, 6.49, 9.41], [7.06, 3.2, 9.7], [2.13, 1.29, 4.97], [0.5, 4.59, 1.3], [0.98, 4.05, 6.62], [5.35, 9.2, 4.12], [5.05, 4.09, 2.79], [8.42, 3.05, 1.67], [2.81, 2.26, 7.65], [5.33, 10.29, 9.08], [2.85, 9.57, 2.97], [3.63, 7.03, 1.79], [5.16, 7.93, 6.8], [9.0, 5.84, 0.53], [1.91, 9.5, 5.69], [3.19, 6.69, 4.62], [2.15, 7.08, 7.78], [4.08, 10.73, 6.6], [2.15, 4.53, 3.83], [8.04, 7.92, 3.92], [4.19, 3.71, 5.43], [10.37, 2.41, 3.59], [2.66, 9.73, 0.47], [5.74, 2.42, 7.27], [9.48, 0.9, 0.17], [5.75, 6.39, 4.37], [9.94, 3.74, 9.26], [1.61, 4.75, 9.24], [9.85, 10.36, 5.27], [10.2, 6.53, 8.63], [4.3, 5.5, 7.88], [7.37, 2.15, 4.54], [10.73, 6.75, 5.52], [8.69, 4.04, 6.51], [0.55, 7.66, 2.81], [6.1, 8.99, 1.11], [8.24, 1.12, 8.18], [6.62, 6.08, 1.37], [4.05, 1.71, 10.14], [1.43, 7.17, 10.51], [3.84, 4.74, 10.66], [4.77, 1.05, 3.99], [2.27, 9.95, 8.52], [5.93, 1.52, 1.68], [7.85, 7.07, 6.71], [8.17, 10.67, 2.9], [7.96, 8.93, 9.31], [0.32, 1.27, 7.37], [7.21, 9.92, 6.24], [9.09, 8.55, 1.0], [0.17, 10.69, 2.46], [8.7, 4.99, 3.83], [4.37, 7.69, 9.53], [2.51, 2.15, 1.86], [1.31, 2.06, 10.06]], "Sn": [[1.99, 8.13, 1.56], [10.69, 5.41, 10.27], [7.44, 7.66, 0.35], [3.64, 10.29, 4.65], [3.07, 6.16, 9.44], [6.66, 8.16, 5.4], [9.39, 1.32, 2.1], [2.06, 0.44, 6.9], [0.88, 2.99, 8.33]], "Zn": [[4.25, 3.7, 7.39], [5.55, 2.16, 5.36], [9.5, 8.83, 2.89], [9.49, 4.73, 2.13], [9.14, 9.93, 10.42], [9.02, 3.23, 4.83], [4.79, 5.47, 1.36], [9.53, 0.07, 7.21], [5.81, 6.74, 8.24], [0.09, 8.67, 5.73], [6.25, 10.43, 2.46], [4.61, 9.29, 10.69], [2.78, 3.14, 0.04], [0.43, 0.65, 4.33], [7.31, 6.19, 3.22], [1.02, 8.39, 8.72], [4.64, 1.23, 8.32], [6.83, 2.95, 2.79], [7.51, 4.82, 10.51], [2.03, 0.31, 1.94], [0.68, 5.87, 7.14], [7.56, 2.99, 7.57], [1.23, 3.39, 2.61], [8.82, 2.26, 9.77], [8.96, 5.8, 5.67], [4.27, 2.23, 2.55], [2.2, 3.25, 5.36], [7.97, 0.27, 4.84], [4.49, 7.68, 3.33], [2.4, 0.52, 9.98], [4.13, 9.16, 7.97], [1.27, 6.3, 4.08], [6.98, 10.34, 8.14], [3.54, 6.85, 6.45], [5.83, 2.11, 10.63]]}}, "density": {"method": "The volume that VASP's r²SCAN+rVV10 gave after the learned potential's quench.", "known_error": "It was 4% from the measured density (root mean square) in 45 oxide glasses and dense films.", "g_per_cm3": 5.9}, "thermal_conductivity": {"method": "Calculated by the harmonic theory of Allen and Feldman, in r²SCAN+rVV10 without spin, by our plane-wave PAW DFT code. That relaxed the cell's atoms again at its volume, to 0.003 eV/Å, and found its force constants by perturbation theory, at 500 eV and Γ. They were interpolated to 4×4×4 wavevectors, with the long-ranged forces of the Born charges. A mode's diffusivity sums its couplings to the others by the heat flux, and we gave that sum's delta function a Gaussian's standard deviation of 0.94 meV, which is four spacings of the lower half of the modes. The modes have Bose–Einstein statistics, and the structure is frozen at every temperature. Anharmonicity, the long free paths of sound waves, any electrons' heat and a film's interfaces are left out.", "known_error": "It usually reads low, and it failed its check on films. For about 55 bulk oxide glasses at room temperature, it gave a median 0.8 of the measured value, and 0.65 to 1.1 for eight in ten. About a quarter of those were measured as diffusivities, which we multiplied by our own heat capacities. For 19 oxide and nitride films the median was 0.8 too, but that range was 0.5 to 1.6, and it predicted the changes between one laboratory's films no better than assuming none. In–Zn and In–Ga–Zn oxides read 0.45 to 0.75, and no oxide of Hf or Zr could be checked. Other temperatures are nearly unchecked, and the cold values can be much lower still, as Si₃N₄'s was at 100 K.", "at_300_k_w_per_m_k": 0.778, "along_x_y_and_z_at_300_k_w_per_m_k": [0.726, 0.82, 0.789], "by_temperature_w_per_m_k": {"100 K": 0.456, "150 K": 0.586, "200 K": 0.675, "250 K": 0.736, "300 K": 0.778, "400 K": 0.829, "500 K": 0.856, "600 K": 0.872}}, "dielectric_response": {"method": "Perturbation theory in r²SCAN+rVV10 by our DFT code, on a shifted 2×2×2 mesh, with the ions' part from the harmonic modes at Γ. One soft mode can dominate that part in a cell.", "known_error": "These weren't themselves checked against measurements. In 356 oxide cells both constants were a median 2% above those of a method in VASP, whose static constant erred by about 25% against measured oxides. That one was 1.6 to 1.8 times too high for five of nine films with much La or Zr, and only 0.4 to 0.6 of the four highest measured constants, those of Nb₂O₅, SrTa₂O₆, LaLuO₃ and a bismuth borate.", "electronic_dielectric_constant": 4.31, "static_dielectric_constant": 13.9, "mean_born_charges_e": {"Ga": 3.05, "O": -2.06, "Sn": 3.91, "Zn": 2.12}}, "run_times": ["r²SCAN+rVV10 relaxation, perturbation theory with a field and Allen–Feldman sums in our DFT code (102 atoms): 681 s on 16 vCPUs (AMD EPYC)."]}